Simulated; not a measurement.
{"formula": "AgAlGeO4", "space_group": "I-4", "property": "large polarons", "method": {"name": "r²SCAN, by Fröhlich's model and Feynman's solution of it, from the band masses, the Born charges and the vibrations at Γ", "program": "dft", "known_error": "In our tests on six simple semiconductors and halides, the electrons' coupling lay within 20% of the value that follows from measurements in five (listed by Devreese, arXiv:cond-mat/0004497) and was half of it in CuCl (whose measured phonon we took from memory), and holes, edges of d or f bands and compounds of Pb, Bi or Po weren't tested."}, "notes": ["Masses are in electron masses, at the polar phonons' energy from each band edge, and α is the Fröhlich coupling. The model leaves out short-range forces, which can trap a carrier whatever its α.", "Here k is in the reciprocal vectors of the cell that is given.", "The remaining notes are on the crystal's structure and ground state.", "r²SCAN puts Cu's and Ag's filled d levels too high, so such a compound's gap is typically 0.8 to 1.5 eV too narrow, and can close."], "caution": "Some of these results are doubtful; see the notes after them.", "structure": {"cell": {"a": 5.059, "c": 7.82}, "sites": [["Ag", "2a", 0, 0, 0], ["Al", "2b", 0, 0, 0.5], ["Ge", "2c", 0, 0.5, 0.25], ["O", "8g", 0.1417, 0.2533, 0.3764]], "relaxed_in": "r²SCAN", "starting_structure": "a calculated one from the Alexandria database"}, "values": {"electron_frohlich_coupling": 1.98, "electron_polaron_binding_meV": 105, "electron_polaron_mass_m_e": 0.59, "hole_frohlich_coupling": 6.99, "hole_polaron_binding_meV": null, "hole_polaron_mass_m_e": null, "mean_longitudinal_polar_phonon_meV": 52}, "ground_state": {"method": "r²SCAN", "program": "dft", "energy_above_hull_meV_per_atom": 63, "magnetic_order": "none"}, "notes_on_the_results": {"notes": ["ε∞ is 3.05 and ε₀ is 6.65, and 1/ε∞ − 1/ε₀, as a mean over directions, is 0.177. The longitudinal polar modes that screen most lie between 12 and 114 meV. One mean stands for them only roughly.", "Electrons, at Γ: the conductivity mass is 0.40, and α uses ⟨√m⟩² = 0.40. Summed over the polar modes, α is 1.98, and with a mean phonon of 52 meV the length √(ħ/2mω) is 13.5 Å. The polaron is bound by 105 meV, and its mass is 0.59.", "Holes, at a point near k = (0.05, 0.63, 0.03): the conductivity mass is 4.1, and α uses ⟨√m⟩² = 4.8. Summed over the polar modes, α is 6.99, and with a mean phonon of 51 meV the length √(ħ/2mω) is 4.0 Å. The polaron is bound by 413 meV, and its mass is 150. With the band's anisotropy, the coupling is taken to add to the polaron's mass as α = 8.22 would in a round band. By direction and band, the masses run from about 2.5 to 15 or more, so one mass stands for them only roughly. The polaron's binding and mass count as no value, since so strongly coupled a carrier may well trap itself and hop, which a large polaron's model doesn't describe."]}, "run_times": {"this_property": ["r²SCAN DFPT Γ-point phonons, permittivity and Born charges with their ground state (7 atoms, 144 k-points, further k-points of its own for the field's response): 38 s on 16 vCPUs (Intel Xeon).", "r²SCAN single point with band energies, 2 runs (7 atoms, 5×5×5 k-mesh): 6 s (bands at 1 k-point) and 12 s (bands at 49 k-points) on 4 vCPUs (Intel Xeon).", "r²SCAN single point with band energies (7 atoms, 5×5×5 k-mesh, bands at 393 k-points): 6 s on 16 vCPUs (AMD EPYC).", "Together these used 13 vCPU-minutes."]}}